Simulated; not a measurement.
{"formula": "(HCl)(Cl2)", "space_group": "P-1", "property": "band gap", "method": {"name": "HSE06, without phonons or spin–orbit coupling, but for the values that name the coupling", "program": "dft", "known_error": "In our tests on crystals of molecules or rare-gas atoms, HSE06's gap was 2 to 4.6 eV narrower than our G₀W₀'s and 3.8 narrower than one measured band gap, though 0.3 above one edge of absorption."}, "notes": ["Coordinates of k are in the reciprocal axes of the conventional cell."], "caution": "The crystal's structure or ground state is in some doubt; see the notes after the results.", "values": {"band_gap_eV": 4.03, "gap_type": "indirect", "valence_top_at": "zone-boundary point k = (0.5, 0, 0)", "conduction_bottom_at": "zone-boundary point k = (0, 0.5, 0.5)", "least_direct_gap_eV": 4.13, "least_direct_gap_at": "zone-boundary point k = (0, 0.5, 0.5)", "band_gap_with_spin_orbit_eV": 4.02}, "structure": {"cell": {"a": 4.616, "b": 6.258, "c": 6.675, "alpha": 70.78, "beta": 103.42, "gamma": 94.48}, "sites": [["H", "2i", 0.233, 0.3839, 0.2428], ["Cl", "2i", -0.0031, 0.7505, 0.7512], ["Cl", "2i", 0.3768, 0.8769, 0.253], ["Cl", "2i", 0.377, 0.3737, 0.753]], "relaxed_in": "r²SCAN+rVV10", "starting_structure": "a guess, made by putting other elements into another crystal's structure, and relaxing or resizing it with learned potentials"}, "ground_state": {"method": "r²SCAN+rVV10", "program": "dft", "energy_above_hull_meV_per_atom": 7, "band_gap_eV": 2.81, "magnetic_order": "none"}, "notes_on_the_results": {"notes": ["The gap with spin–orbit coupling is HSE06's, less the 0.01 eV that the coupling takes from the gap in r²SCAN on this structure.", "The remaining notes are on the crystal's structure and ground state.", "The crystal's relaxation moved far from the starting structure."]}, "run_times": {"this_property": ["HSE06 single point with band energies (8 atoms, 60 k-points, bands at 8 k-points): 12 s on 16 vCPUs (Intel Xeon).", "r²SCAN single point, 2 runs (8 atoms): 12 s (60 k-points) and 17 s (210 k-points) on 4 vCPUs (Intel Xeon).", "r²SCAN single point with band energies (8 atoms, 60 k-points, bands at 216 k-points): 7 s on 16 vCPUs (Intel Xeon).", "r²SCAN single point with band energies (8 atoms, 60 k-points, bands at 45 k-points): 11 s on 4 vCPUs (Intel Xeon).", "r²SCAN+SOC single point with band energies (8 atoms, 60 k-points, with a search for the band edges over many further k-points): 18 s on 16 vCPUs (Intel Xeon).", "Together these used 13 vCPU-minutes.", "Of these, the runs added for a study of the band edges with spin–orbit coupling (methods run: r²SCAN, r²SCAN+SOC) used 9.3 vCPU-minutes.", "A calculation may also rest on runs that weren't added for it."]}}